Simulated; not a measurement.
{"formula": "MnFeP2", "space_group": "P2_1/m", "property": "altermagnetism and spin splitting", "method": {"name": "r²SCAN", "program": "our DFT code", "known_error": "Its classing of a given order agreed with a second analysis for all 137 antiferromagnets in our tests, so it is as sure as the calculated order and structure."}, "notes": ["The remaining notes are on the crystal's structure and ground state.", "r²SCAN puts the magnetic metals Cr, Fe and Co too low in energy beside many of their compounds, so one that has been made can seem unstable, most of all where that element is among its competing phases.", "r²SCAN can give a metal moments that are too large, or that the real one lacks, and can choose the wrong order."], "caution": "The crystal's structure or ground state is in some doubt; see the notes after the results.", "structure": {"cell": {"a": 5.193, "b": 3.145, "c": 5.798, "beta": 90.3}, "sites": [["Mn", "2e", 0.0032, 0.25, 0.1955], ["Fe", "2e", 0.5053, 0.25, 0.2989], ["P", "2e", 0.1944, 0.25, 0.5683], ["P", "2e", 0.6844, 0.25, 0.9288]], "relaxed_in": "r²SCAN", "starting_structure": "a calculated one from the Open Quantum Materials Database"}, "values": {"is_altermagnet": false, "largest_spin_moment_within_a_sphere_μB": 2.16}, "ground_state": {"method": "r²SCAN", "program": "our DFT code", "energy_above_hull_meV_per_atom": 18, "magnetic_order": "antiferromagnetic"}, "repeats": [{"of": "an analysis of altermagnetism", "report": ["VASP calculated it again in r²SCAN, from its magnetic order and with no atom moved. The largest moment in an atom's sphere is 2.17 μB, where it was 2.16.", "Spin symmetry: it isn't an altermagnet, since a translation takes one spin's atoms to the other's, which makes the two spins' bands the same at every k-point. None of the orders that the ground state searched is one.", "VASP made no search of its own for magnetic orders."], "run_times": {"this_calculation": ["VASP, r²SCAN single point (16 atoms, 24 k-points, spin-polarised, light settings): 6.2 min on 4 vCPUs (Intel Xeon).", "VASP, r²SCAN single point (16 atoms, 240 k-points, spin-polarised): 17 min on 16 vCPUs (AMD EPYC).", "Together these used 4.8 vCPU-hours."]}}], "notes_on_the_results": {"notes": ["In the calculated order, spins are opposed in half of the Fe–Mn pairs at 2.66 Å and in none of the Mn–Mn pairs at 2.76 Å. The real crystal's pattern can be another.", "It isn't an altermagnet, since a translation takes one spin's atoms to the other's, which makes the two spins' bands the same at every k-point. None of the orders that were searched is one.", "The remaining notes are on the crystal's structure and ground state.", "Another structure of this formula, one from the Materials Project in space group Pmc2_1, lies 14 meV per atom below the crystal."]}}